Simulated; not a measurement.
{"formula": "Hf2SbAs", "space_group": "P6_3/mmc", "property": "electric field gradients and quadrupole couplings", "method": {"name": "r²SCAN", "program": "dft", "known_error": "In our tests on 74 crystals, 83 quadrupole couplings of various elements lay typically 10% from the measured ones, and within 25% four times in five, though small ones can be far off."}, "notes": ["The gradients are for atoms at rest. Vzz is the tensor's principal value of largest size. A coupling is the size of eQVzz/h, for the isotope's tabulated quadrupole moment Q (Stone, IAEA, INDC(NDS)-0833, 2021).", "Spin–orbit coupling is left out, which can move the gradients at and beside Hf and Sb. In our tests it moved some heavy elements' by next to nothing, and Bi's in Bi₂Se₃ by over half."], "caution": "Some of these results are doubtful; see the notes after them.", "structure": {"cell": {"a": 3.903, "c": 13.131}, "sites": [["Hf", "4f", "1/3", "2/3", 0.6075], ["Sb", "2c", "1/3", "2/3", 0.25], ["As", "2a", 0, 0, 0]], "relaxed_in": "r²SCAN", "starting_structure": "a calculated one from the Alexandria database"}, "values": {"sites": {"Hf": {"Vzz_1e21_V_per_m2": -6.21, "asymmetry": 0.0, "isotope": "177Hf", "quadrupole_coupling_size_MHz": 506, "highest_NQR_line_MHz": 109}, "Sb": {"Vzz_1e21_V_per_m2": -2.62, "asymmetry": 0.0, "isotope": "121Sb", "quadrupole_coupling_size_MHz": 34.4, "highest_NQR_line_MHz": 10.3}, "As": {"Vzz_1e21_V_per_m2": 1.35, "asymmetry": 0.0, "Vzz_axis": "along c", "isotope": "75As", "quadrupole_coupling_size_MHz": 10.2, "highest_NQR_line_MHz": 5.09}}}, "ground_state": {"method": "r²SCAN", "program": "dft", "energy_above_hull_meV_per_atom": 0, "magnetic_order": "none"}, "notes_on_the_results": {"notes": ["By Löwdin's projections, As's p orbital along the axis of Vzz holds 1.28 electrons, and the two across it 1.29 each on average. These counts move charge from anions to cations, so they compare only between sites with like neighbours, and to about 0.03 electron. In our tests an imbalance of under 0.2 electron followed the gradient poorly.", "At Hf and Sb, a coarser mesh of k-points may change the gradient by up to a quarter, or by 0.04 × 10²¹ V/m² where it is small."]}, "run_times": {"this_property": ["r²SCAN single point with electric field gradients (8 atoms, 3,087 k-points): 18 s on 16 vCPUs (AMD EPYC).", "r²SCAN single point with electric field gradients (8 atoms, 1,280 k-points): 27 s on 4 vCPUs (AMD EPYC).", "r²SCAN single point (8 atoms, 676 k-points): 29 s on 4 vCPUs (AMD EPYC).", "Together these used 8.5 vCPU-minutes."]}}